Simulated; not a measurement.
{"property": "core-level binding energies and their shifts (XPS)", "surface": "bare Ru(0001)", "species": "SiMe3F (fluorotrimethylsilane), adsorbed whole. Its F is bonded to 1 Ru of the surface.", "structure_from": "r²SCAN+rVV10 in our DFT code relaxed it, after a search with a learned potential. It's the lowest structure found in which the adsorbate stays whole, but the search also met a lower product of a reaction. In that functional it lies at -0.66 eV from the clean slab and the free adsorbate.", "series": ["Core levels after adsorption of trimethylsilyl compounds, Me3SiX, on bare Ru(0001), changing the group X", "Core levels after adsorption of SiMe3F on the close-packed faces of bare metals, changing the metal", "Core levels after adsorption of SiMe3F on the metals, nitrides and oxides that meet in selective deposition, changing the surface", "Core levels after adsorption of SiMe3F on Ru(0001), changing how the surface is ended"], "slab": "The slab was cut from the bulk crystal, with 4 atomic layers. The lowest 2 are held at the bulk's places. Here its cell has 64 Ru, Si, 3 C, 9 H and F in all, on 1.01 nm², which makes 0.99 of the added species per nm².", "definition": "A binding energy is the energy that takes one electron out of that atom's core shell, with the other electrons relaxed and the nuclei held, as in the main line of an X-ray photoelectron spectrum (XPS). It counts from the Fermi level. For a shift from a gas, the clean face's work function is added. A shift is this line less the other, so that a positive one is a higher binding energy. Its initial-state part is the change in the depth of the shell's Kohn–Sham level without a hole, and its final-state part is the rest, which is negative where the hole is better screened. Satellites, multiplets and vibrations are left out.", "method": "Plane-wave PAW DFT in VASP 6.6.1, in r²SCAN, RPBE and PBEsol, all on that one structure, with a cutoff of 450 eV, real-space projectors, Gaussian smearing of 0.15 eV, a shifted 3×3 mesh, and the Coulomb kernel cut off across the vacuum. The PAW files are Ru, Si_GW, C, H and F. Each energy is the difference of two self-consistent total energies, with and without the hole (ΔSCF). The hole is spherical and has no spin, and the rest of the core is frozen. The runs have no spin. The electron goes to the Fermi level. Our own classical correction, for a charge and its mirror image with the calculated dipole, takes out the repulsion of the hole's periodic images. Charges are Bader's, from critic2, and count the hole's own. They're only a rough guide to a shift, since a hole makes its atom's basin swell, and the border between two atoms of one element moves easily. So a species' gain of Bader electrons overstates what the hole draws from the slab, most of all where its atom is bonded to the surface. A bond here is a distance within about 0.4 Å of the sum of two covalent radii.", "scale": "The calculation gives only differences, so each functional is made to match one measured line of each element, which no shift depends on: Si 2p3/2 at 107.1 eV in SiH4 gas (our estimate from the 107.3 eV that Ozaki et al., 2016 give for Si 2p, which we take for the doublet's centre); F 1s at 694.31 eV in HF gas (as given by Beach, 1985); C 1s at 290.84 eV in CH4 gas (as given by Wang and Chong, 2025); Ru 3d5/2 at 280 eV from the Fermi level in ruthenium (as given by the X-Ray Data Booklet).", "known_errors": "Our lab check was on faces of metals, clean and with atoms or small molecules. r²SCAN missed 19 measured shifts of the substrate's own top atoms by 0.07 eV on average, or 20% of their mean size (RPBE by 0.06 eV and PBEsol by 0.06 eV), and by 0.1 at most, and had the right sign in 15 of the 15 of 0.2 eV or more. It missed 34 binding energies by 0.20 eV on average, or 0.05% (RPBE by 0.26 eV and PBEsol by 0.27 eV), and by 0.7 at most. In a change of those from one species or surface to another it missed by 0.29 eV, or 23% of the changes' mean size. That met our own marks. It had no case like this one, with such a species on this sort of substrate, so these values' errors may be larger. On the molecules by which we chose the PAW files, r²SCAN's shifts differed on average from those of all-electron PySCF, whose whole core relaxes, by 0.18 eV for Si (7%; 6 molecules; 0.11 eV in the final-state part alone), 0.03 eV for F (3%; 8 molecules; 0.01 eV in the final-state part alone), 0.05 eV for C (1%; 10 molecules; 0.03 eV in the final-state part alone) and 0.34 eV for Ru (5%; 3 molecules; 0.07 eV in the final-state part alone). In tests on Al, Cu or Ru, a line moved by 0.02 eV on average and 0.07 at most with the holes twice as far apart, at the same coverage (6 holes, in PBEsol); by 0.01 eV on average and 0.02 at most with a finer k-mesh (6 holes, in PBEsol); by 0.04 eV on average and 0.14 at most with a cutoff of 600 eV and exact projectors (6 holes, in r²SCAN). At the top of a tall species the holes' distance moved one by 0.11 eV. No thicker slab of a metal was tested. No shift of a surface species from a free molecule was checked against measurements, and such a one also has the error of the face's vacuum level. The lines are for this coverage, and include the field of the species in the other cells. In three PBEsol tests outside metals, a quarter of the coverage moved a line by 0.14 to 0.37 eV, or 14 to 27% of the species' change to the vacuum level. A line also depends on its structure: bonds 0.02 Å shorter moved one molecule's Hf 4f by 0.22 eV.", "substrate": {"about": "Its own lines are of a hole in a supercell of 96 atoms of the bulk crystal, at the slab's calculated lattice. The scales' crystals have lattices of their own, so even a pure metal's line can differ a little from the one that sets its scale.", "binding_energy_eV": {"Ru 3d5/2": {"r²SCAN": 279.99, "RPBE": 280.0, "PBEsol": 279.99}}, "clean_face's_work_function_eV": {"r²SCAN": 5.05, "RPBE": 4.87, "PBEsol": 5.17}, "work_function_with_the_species_in_r²SCAN_eV": 4.04}, "lines": [{"line": "Si 2p3/2", "atom": "Si1", "which_is": "Si in SiMe3F, bonded to F and 3 C", "atoms_like_it_with_itself": 1, "bond_lengths_ang": {"F": [1.65], "C": [1.85, 1.85, 1.85]}, "height_over_the_clean_face's_outermost_heavy_atom_ang": 3.7, "doubt": "With a hole in every cell the work function is under 2 eV, so the species probably draws too many electrons. In one such test, putting the holes twice as far apart cut those by 30%, and the line by 0.11 eV.", "binding_energy_eV": {"r²SCAN": 101.56, "RPBE": 101.48, "PBEsol": 101.31}, "shifts": [{"from": "free SiMe3F's Si bonded to F and 3 C", "eV": {"r²SCAN": -0.44, "RPBE": -0.6, "PBEsol": -0.53}, "initial-state_part_in_r²SCAN_eV": 1.28, "final-state_part_in_r²SCAN_eV": -1.72}], "in_r²SCAN": {"bader_charge_without_and_with_the_hole_e": [2.9, 2.18], "species'_gain_of_bader_electrons_with_the_hole": 0.33, "correction_for_the_hole's_images_already_included_eV": -0.17}}, {"line": "F 1s", "atom": "F2", "which_is": "F in SiMe3F, bonded to Si, and to Ru of the surface", "atoms_like_it_with_itself": 1, "bond_lengths_ang": {"Si": [1.65], "surface Ru": [2.36]}, "height_over_the_clean_face's_outermost_heavy_atom_ang": 2.4, "binding_energy_eV": {"r²SCAN": 686.01, "RPBE": 685.87, "PBEsol": 685.82}, "shifts": [{"from": "free SiMe3F's F bonded to Si", "eV": {"r²SCAN": -0.81, "RPBE": -0.98, "PBEsol": -0.85}, "initial-state_part_in_r²SCAN_eV": 1.86, "final-state_part_in_r²SCAN_eV": -2.67}], "in_r²SCAN": {"bader_charge_without_and_with_the_hole_e": [-0.87, -0.11], "species'_gain_of_bader_electrons_with_the_hole": 0.23, "correction_for_the_hole's_images_already_included_eV": -0.07}}, {"line": "C 1s", "atom": "C3", "which_is": "C in SiMe3F, bonded to 3 H and Si", "atoms_like_it_with_itself": 3, "bond_lengths_ang": {"H": [1.09, 1.09, 1.1], "Si": [1.85]}, "height_over_the_clean_face's_outermost_heavy_atom_ang": 3.6, "binding_energy_eV": {"r²SCAN": 284.1, "RPBE": 284.13, "PBEsol": 283.98}, "shifts": [{"from": "free SiMe3F's C bonded to 3 H and Si", "eV": {"r²SCAN": -0.98, "RPBE": -1.1, "PBEsol": -1.03}, "initial-state_part_in_r²SCAN_eV": 1.0, "final-state_part_in_r²SCAN_eV": -1.98}], "in_r²SCAN": {"bader_charge_without_and_with_the_hole_e": [-0.82, -1.46], "species'_gain_of_bader_electrons_with_the_hole": 0.28, "range_of_the_like_atoms'_initial-state_shifts_from_this_one_eV": [0.0, 0.05], "correction_for_the_hole's_images_already_included_eV": -0.15}}, {"line": "Ru 3d5/2", "atom": "Ru4", "which_is": "surface Ru bonded to 9 Ru, and to F of the species", "atoms_like_it_with_itself": 1, "bond_lengths_ang": {"Ru": "2.59 to 2.72", "species F": [2.36]}, "height_over_the_clean_face's_outermost_heavy_atom_ang": 0.0, "binding_energy_eV": {"r²SCAN": 279.74, "RPBE": 279.73, "PBEsol": 279.76}, "shifts": [{"from": "the substrate's own line", "eV": {"r²SCAN": -0.26, "RPBE": -0.27, "PBEsol": -0.23}, "initial-state_part_in_r²SCAN_eV": -0.19, "final-state_part_in_r²SCAN_eV": -0.07}], "in_r²SCAN": {"bader_charge_without_and_with_the_hole_e": [0.09, -0.19], "correction_for_the_hole's_images_already_included_eV": 0.0}}], "agreement_of_the_functionals": {"shifts_whose_sign_they_agree_on": 4, "shifts_whose_sign_they_disagree_on": 0, "their_mean_span": "0.12 eV, or 19% of the shifts' mean size"}, "clean_face's_top_atoms'_binding_energies_in_r²SCAN_eV": ["Ru bonded to 9 Ru, 0.0 Å deep: 279.65", "Ru bonded to 12 Ru, 2.0 Å deep: 280.16"], "structure": {"about": "In Å, with z along the outward normal. The atoms with lines are numbered, and the rest of the species and the slab's nearest atoms follow.", "cell_ang": [[10.788, 0.0, 0.0], [-5.394, 9.343, 0.0], [0.0, 0.0, 23.0]], "atoms": ["Si1 0.00 0.00 0.00", "F2 0.88 -0.51 -1.29", "C3 -1.65 -0.83 -0.11", "Ru4 0.79 -0.46 -3.65", "H -2.23 -0.45 -0.97", "H -2.24 -0.63 0.79", "H -1.56 -1.91 -0.23", "C 0.99 -0.56 1.46", "H 1.10 -1.65 1.46", "H 1.98 -0.12 1.46", "H 0.50 -0.28 2.40", "C -0.11 1.84 -0.12", "H 0.87 2.30 -0.24", "H -0.58 2.26 0.78", "H -0.73 2.16 -0.97", "Ru -0.56 0.32 -5.71", "Ru 0.79 -2.02 -5.72", "Ru 2.14 0.32 -5.72", "Ru 2.14 -2.81 -3.68", "Ru 3.50 -0.45 -3.68", "Ru -0.57 1.90 -3.67", "Ru 2.15 1.90 -3.68", "Ru -1.93 -0.46 -3.67", "Ru -0.57 -2.81 -3.68"]}, "run_times": ["the ground state of a slab in VASP, in PBEsol and then RPBE and then r²SCAN (78 atoms): 1,570 s on 16 vCPUs (Intel Xeon).", "a core hole of a slab in VASP, in PBEsol and then RPBE and then r²SCAN, 4 runs (78 atoms): 1,312 to 1,874 s each on 16 vCPUs (AMD EPYC, Intel Xeon)."]}